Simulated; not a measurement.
{"material": "VB on 6H-SiC(000-1)", "family": "contacts to silicon carbide", "design": {"semiconductor": "6H-SiC", "face": "(000-1)", "contact": "VB"}, "name": "VB on 6H-SiC(000-1)", "semiconductor": "6H-SiC", "semiconductor_face": "(000-1)", "contact": "VB", "contact_structure": "relaxed from COD 2107291", "contact_space_group": "Cmcm", "spin": "none, so any magnetic order is left out", "terminating_element": null, "segregated_element": null, "method": "Periodic cells of alternating semiconductor and contact, each with two interfaces and its own orientation of the contact, which takes the strain. The learned potential PET-MAD chose each cell's endings and arrangement. Our DFT code then relaxed all but the semiconductor's middle in r²SCAN (PAW, 480 eV). A barrier joins r²SCAN's Fermi level to the bulk's HSE06 band edges through the electrostatic potential in that middle, with spin–orbit coupling in the valence edge. It is the named face's, and the interface energy is the mean of that face's and the opposite one's. The interface energy is against the bulk semiconductor and the strained contact, whose strain energy is the learned potential's, at the chemical potentials given, which are in the middle of any range that is left free, and against the pure element for any added atoms. That with no reservoir has each cell at the potentials that favour it least, of those that the two crystals allow. A relaxation has settled once its forces are under 0.12 eV/Å and the next step promises under 0.03 eV, or once they are under 0.35 eV/Å and two steps have gained under 0.03 eV.", "check_against_measurements": {"summary": "This method failed its comparison with measurements on such contacts. Against 8 published barriers of cleanly laid or reacted contacts on bare 6H-SiC, it was 0.39 eV off (root mean square), and 0.18 eV too high on average. Seven more, on oxygen-covered 3C-SiC, were 0.71 eV too low. Over all 15, the difference between two contacts was 0.51 eV off, which is worse than the 0.41 eV of predicting none, and had the right sign in only 12 of 23 pairs that differ by 0.2 eV or more. Most compounds, and interface energies, are unchecked. The calculated gaps are 0.11 to 0.14 eV under the measured ones in Hara's thesis (Kyoto University). So these values are this method's, and aren't known to be a real contact's.", "properties": {}}, "notes": ["on this polar face the barrier is rough, as the potential's slope in the semiconductor's middle is followed in a straight line to the face", "every interface is clean and at 0 K; the search lets the outer 3 to 4 Å of each crystal mix, which for a reactive metal can take up most or all of the contact, as that may be only 11 Å thick", "the search is short and can miss the lowest arrangement, and the barriers have no image lowering or band bending", "the k-mesh is shifted to leave out the zone's centre, so states at a band's very edge aren't sampled; a negative barrier means that the Fermi level lies in the band, and its size is rough", "VASP supplied the band edges' small steps from the k-mesh to the true extrema, and the spin–orbit shift", "the search could add or remove outer atoms, so the element that meets the contact needn't be the one that usually ends this face"], "electron_barrier_eV": 0.86, "hole_barrier_eV": 2.04, "hse06_band_gap_eV": 2.91, "interface_energy_J_per_m2": 3.14, "interface_energy_with_no_reservoir_J_per_m2": 3.69, "values_are": "means over the cells", "cells_without_a_result": 0, "barrier_standard_error_eV": 0.21, "barrier_standard_error_is": "from these cells' scatter", "chemical_potentials_against_the_elements_eV": {"Si": -0.36, "C": -0.36, "V": -0.92, "B": -0.92}, "cells": [{"contact_face": "(111)", "contact_strains_percent": [6.6, 2.4], "area_angstrom2": 57.4, "formula": "C56B40Si64V42", "electron_barrier_eV": 0.66, "hole_barrier_eV": 2.25, "interface_energy_J_per_m2": 2.97, "rough_electron_barrier_at_the_opposite_face_eV": 1.03, "k_mesh": [6, 4, 1], "largest_force_eV_per_angstrom": 0.141, "relaxation_settled": true, "thickest_mixed_layer_angstrom": 0.4, "contact_atoms": 82, "contact_atoms_over_3.6_angstrom_from_the_semiconductors": 54, "structure_from_the_learned_potential": {"lattice_angstrom": [[4.615, 2.664, 0.0], [-7.692, 7.993, 0.0], [1.791, 1.161, 36.347]], "species": ["B", "B", "B", "V", "V", "V", "V", "V", "V", "B", "B", "B", "B", "B", "V", "V", "V", "Si", "V", "V", "B", "B", "V", "Si", "Si", "Si", "Si", "Si", "Si", "Si", "C", "C", "C", "C", "C", "C", "C", "Si", "Si", "Si", "Si", "Si", "Si", "Si", "C", "C", "C", "C", "C", "C", "C", "Si", "Si", "Si", "Si", "Si", "Si", "Si", "C", "C", "C", "C", "C", "C", "C", "Si", "Si", "Si", "Si", "Si", "Si", "Si", "C", "C", "C", "C", "C", "C", "C", "Si", "Si", "Si", "Si", "Si", "Si", "Si", "C", "C", "C", "C", "C", "C", "C", "Si", "Si", "Si", "Si", "Si", "Si", "Si", "C", "C", "C", "C", "C", "C", "C", "Si", "Si", "Si", "Si", "Si", "Si", "Si", "C", "C", "C", "C", "C", "C", "C", "Si", "Si", "Si", "Si", "Si", "Si", "Si", "C", "C", "C", "C", "C", "C", "C", "Si", "Si", "Si", "Si", "Si", "Si", "Si", "B", "B", "B", "V", "V", "V", "V", "V", "V", "B", "B", "B", "B", "B", "B", "V", "V", "V", "V", "V", "V", "B", "B", "B", "B", "B", "B", "V", "V", "V", "V", "V", "V", "B", "B", "B", "B", "B", "B", "V", "V", "V", "V", "V", "V", "B", "B", "B", "B", "B", "B", "V", "V", "V", "V", "V", "V", "B", "B", "B"], "cartesian_positions_angstrom": [[-5.151, 7.137, -15.028], [-1.066, 5.364, -14.962], [3.055, 3.582, -14.952], [-2.86, 6.882, -14.827], [0.742, 0.666, -14.808], [1.264, 5.106, -14.754], [-4.317, 9.32, -14.483], [-0.211, 7.543, -14.454], [-0.757, 3.103, -14.379], [-2.014, 9.07, -14.311], [1.604, 2.794, -14.231], [-2.543, 4.616, -14.204], [-2.745, 10.08, -12.975], [-3.326, 5.738, -12.921], [-5.067, 7.218, -12.869], [-1.096, 5.568, -12.799], [3.246, 3.566, -12.735], [0.742, 3.889, -12.615], [-2.42, 7.936, -12.535], [1.306, 1.44, -12.454], [-4.212, 9.343, -12.381], [-0.191, 7.602, -12.338], [-3.064, 3.605, -12.293], [-6.11, 7.087, -10.448], [-1.504, 4.461, -10.418], [-0.053, 1.827, -10.42], [-4.586, 9.751, -10.412], [-0.078, 7.138, -10.368], [1.522, 4.417, -10.362], [-3.101, 7.046, -10.332], [1.524, 0.9, -9.849], [-3.095, 3.565, -9.842], [-3.047, 8.872, -9.779], [3.071, 3.539, -9.785], [-0.018, 3.56, -9.716], [-1.55, 6.197, -9.705], [-4.621, 6.212, -9.679], [1.533, 0.896, -7.913], [-3.08, 3.56, -7.9], [-3.062, 8.881, -7.876], [3.077, 3.551, -7.88], [-0.002, 3.558, -7.85], [-1.541, 6.213, -7.834], [-4.618, 6.219, -7.823], [-7.686, 8.0, -7.272], [-1.548, 2.666, -7.265], [-4.618, 8.011, -7.26], [1.542, 2.661, -7.262], [0.011, 5.335, -7.244], [-3.075, 5.318, -7.236], [-1.542, 7.993, -7.225], [-4.616, 8.002, -5.355], [-3.075, 5.324, -5.341], [-1.542, 7.995, -5.338], [-1.542, 2.664, -5.356], [0.007, 5.332, -5.347], [0.005, 0.004, -5.36], [1.541, 2.662, -5.358], [1.539, 0.89, -4.723], [-4.614, 6.221, -4.722], [-3.079, 8.888, -4.722], [-3.074, 3.551, -4.715], [-1.535, 6.215, -4.718], [3.078, 3.552, -4.729], [0.0, 3.551, -4.729], [1.538, 0.888, -2.831], [-4.615, 6.217, -2.831], [-3.077, 8.882, -2.831], [-3.077, 3.553, -2.831], [-1.538, 6.217, -2.831], [3.077, 3.553, -2.831], [0.0, 3.553, -2.831], [0.0, 1.776, -2.204], [-6.153, 7.105, -2.204], [-4.615, 9.77, -2.204], [0.0, 7.105, -2.204], [-3.077, 7.105, -2.204], [1.538, 4.441, -2.204], [-1.538, 4.441, -2.204], [0.0, 1.776, -0.317], [-6.153, 7.105, -0.317], [-4.615, 9.77, -0.317], [0.0, 7.105, -0.317], [-3.077, 7.105, -0.317], [1.538, 4.441, -0.317], [-1.538, 4.441, -0.317], [-4.615, 7.993, 0.307], [-3.077, 5.329, 0.307], [-1.538, 7.993, 0.307], [-1.538, 2.664, 0.307], [0.0, 5.329, 0.307], [0.0, 0.0, 0.307], [1.538, 2.664, 0.307], [-4.615, 7.993, 2.2], [-3.077, 5.329, 2.2], [-1.538, 7.993, 2.2], [-1.538, 2.664, 2.2], [0.0, 5.329, 2.2], [0.0, 0.0, 2.2], [1.538, 2.664, 2.2], [0.0, 1.776, 2.831], [-6.153, 7.105, 2.831], [-4.615, 9.77, 2.831], [0.0, 7.105, 2.831], [-3.077, 7.105, 2.831], [1.538, 4.441, 2.831], [-1.538, 4.441, 2.831], [0.003, 1.763, 4.717], [-6.141, 7.114, 4.718], [-4.616, 9.771, 4.709], [-0.009, 7.108, 4.72], [-3.075, 7.1, 4.704], [1.535, 4.436, 4.713], [-1.545, 4.435, 4.717], [1.55, 0.9, 5.377], [-4.604, 6.223, 5.364], [-3.07, 8.881, 5.305], [-3.092, 3.549, 5.355], [-1.549, 6.209, 5.353], [3.069, 3.548, 5.353], [0.001, 3.535, 5.338], [-3.049, 8.892, 7.158], [-0.006, 3.52, 7.207], [-3.113, 3.542, 7.237], [-1.563, 6.204, 7.242], [3.068, 3.542, 7.242], [-4.595, 6.221, 7.261], [1.556, 0.916, 7.282], [0.005, 0.008, 7.798], [-1.519, 7.984, 7.807], [-1.56, 2.648, 7.827], [-0.047, 5.284, 7.828], [-4.574, 8.02, 7.872], [-3.086, 5.308, 7.921], [1.539, 2.699, 7.953], [-2.873, 10.35, 9.642], [-0.223, 4.876, 9.638], [-1.725, 2.889, 9.654], [-1.643, 8.303, 9.665], [-4.152, 8.282, 9.691], [-3.03, 5.131, 9.884], [1.523, 2.87, 9.956], [3.038, 4.031, 11.131], [-1.12, 5.808, 11.179], [-5.143, 7.587, 11.308], [1.225, 5.509, 11.388], [-2.892, 7.167, 11.458], [0.768, 1.065, 11.486], [-4.355, 9.778, 11.715], [-4.837, 5.27, 11.743], [-0.61, 3.43, 11.764], [-2.011, 9.485, 11.984], [-2.511, 4.982, 12.029], [1.611, 3.286, 12.046], [-7.377, 7.853, 13.26], [0.84, 4.322, 13.265], [-3.277, 6.052, 13.277], [3.151, 4.061, 13.397], [-0.96, 5.808, 13.406], [-5.062, 7.596, 13.438], [-2.434, 8.256, 13.801], [-2.933, 3.808, 13.826], [1.172, 2.051, 13.83], [-4.229, 9.781, 13.986], [-4.752, 5.322, 13.987], [-0.629, 3.557, 13.997], [-1.366, 4.632, 15.273], [2.74, 2.868, 15.27], [-5.476, 6.398, 15.267], [0.937, 4.381, 15.459], [-7.27, 7.936, 15.453], [-3.168, 6.144, 15.456], [-0.533, 6.808, 15.846], [-1.04, 2.379, 15.854], [-4.635, 8.593, 15.839], [-2.841, 3.889, 16.031], [1.264, 2.126, 16.032], [-2.334, 8.331, 16.016], [-3.573, 4.96, 17.301], [0.53, 3.195, 17.312], [-3.061, 9.407, 17.288], [-1.269, 4.705, 17.487], [2.836, 2.94, 17.479], [-5.37, 6.483, 17.466], [-2.735, 7.143, 17.863], [1.37, 5.371, 17.893], [0.852, 0.936, 17.872], [-0.431, 6.882, 18.05], [-0.945, 2.456, 18.067], [-4.534, 8.673, 18.039], [-1.16, 7.96, 19.308], [-1.673, 3.524, 19.355], [2.43, 1.755, 19.318], [-3.474, 5.035, 19.508], [0.63, 3.271, 19.531], [-2.956, 9.488, 19.483], [-4.939, 7.478, 19.865], [-0.834, 5.7, 19.914], [3.267, 3.936, 19.922], [-2.634, 7.226, 20.051], [1.468, 5.44, 20.118], [0.957, 1.026, 20.064]]}, "structure_relaxed_in_r2scan": {"lattice_angstrom": [[4.615, 2.664, 0.0], [-7.692, 7.993, 0.0], [1.795, 1.138, 36.308]], "species": ["B", "B", "B", "V", "V", "V", "V", "V", "V", "B", "B", "B", "B", "B", "V", "V", "V", "Si", "V", "V", "B", "B", "V", "Si", "Si", "Si", "Si", "Si", "Si", "Si", "C", "C", "C", "C", "C", "C", "C", "Si", "Si", "Si", "Si", "Si", "Si", "Si", "C", "C", "C", "C", "C", "C", "C", "Si", "Si", "Si", "Si", "Si", "Si", "Si", "C", "C", "C", "C", "C", "C", "C", "Si", "Si", "Si", "Si", "Si", "Si", "Si", "C", "C", "C", "C", "C", "C", "C", "Si", "Si", "Si", "Si", "Si", "Si", "Si", "C", "C", "C", "C", "C", "C", "C", "Si", "Si", "Si", "Si", "Si", "Si", "Si", "C", "C", "C", "C", "C", "C", "C", "Si", "Si", "Si", "Si", "Si", "Si", "Si", "C", "C", "C", "C", "C", "C", "C", "Si", "Si", "Si", "Si", "Si", "Si", "Si", "C", "C", "C", "C", "C", "C", "C", "Si", "Si", "Si", "Si", "Si", "Si", "Si", "B", "B", "B", "V", "V", "V", "V", "V", "V", "B", "B", "B", "B", "B", "B", "V", "V", "V", "V", "V", "V", "B", "B", "B", "B", "B", "B", "V", "V", "V", "V", "V", "V", "B", "B", "B", "B", "B", "B", "V", "V", "V", "V", "V", "V", "B", "B", "B", "B", "B", "B", "V", "V", "V", "V", "V", "V", "B", "B", "B"], "cartesian_positions_angstrom": [[-5.155, 7.162, -15.024], [-1.069, 5.38, -14.97], [3.058, 3.598, -14.955], [-2.863, 6.887, -14.821], [0.751, 0.672, -14.808], [1.262, 5.134, -14.754], [-4.317, 9.347, -14.484], [-0.222, 7.578, -14.467], [-0.759, 3.117, -14.403], [-2.012, 9.091, -14.315], [1.585, 2.822, -14.25], [-2.538, 4.635, -14.208], [-2.744, 10.086, -12.963], [-3.325, 5.746, -12.908], [-5.076, 7.226, -12.856], [-1.094, 5.57, -12.803], [3.254, 3.572, -12.745], [0.747, 3.92, -12.642], [-2.42, 7.931, -12.564], [1.262, 1.484, -12.506], [-4.242, 9.335, -12.368], [-0.195, 7.583, -12.343], [-3.066, 3.613, -12.289], [-6.116, 7.073, -10.465], [-1.487, 4.474, -10.427], [-0.056, 1.799, -10.422], [-4.594, 9.743, -10.401], [-0.084, 7.138, -10.375], [1.531, 4.393, -10.381], [-3.118, 7.072, -10.378], [1.522, 0.884, -9.821], [-3.089, 3.552, -9.861], [-3.057, 8.881, -9.749], [3.063, 3.529, -9.754], [-0.014, 3.549, -9.722], [-1.561, 6.209, -9.71], [-4.618, 6.206, -9.683], [1.534, 0.888, -7.904], [-3.078, 3.552, -7.91], [-3.061, 8.879, -7.87], [3.075, 3.543, -7.868], [-0.002, 3.55, -7.859], [-1.54, 6.209, -7.845], [-4.614, 6.214, -7.836], [-7.686, 7.996, -7.251], [-1.548, 2.662, -7.259], [-4.615, 8.002, -7.249], [1.537, 2.656, -7.248], [0.011, 5.329, -7.246], [-3.073, 5.313, -7.236], [-1.538, 7.987, -7.22], [-4.616, 7.998, -5.354], [-3.074, 5.32, -5.347], [-1.54, 7.991, -5.341], [-1.544, 2.664, -5.357], [0.008, 5.329, -5.352], [0.004, 0.001, -5.355], [1.539, 2.658, -5.355], [1.538, 0.887, -4.715], [-4.612, 6.217, -4.718], [-3.077, 8.884, -4.716], [-3.075, 3.549, -4.712], [-1.536, 6.212, -4.715], [3.077, 3.552, -4.722], [-0.001, 3.55, -4.724], [1.538, 0.888, -2.831], [-4.615, 6.217, -2.831], [-3.077, 8.882, -2.831], [-3.077, 3.553, -2.831], [-1.538, 6.217, -2.831], [3.077, 3.553, -2.831], [0.0, 3.553, -2.831], [0.0, 1.776, -2.204], [-6.153, 7.105, -2.204], [-4.615, 9.77, -2.204], [0.0, 7.105, -2.204], [-3.077, 7.105, -2.204], [1.538, 4.441, -2.204], [-1.538, 4.441, -2.204], [0.0, 1.776, -0.317], [-6.153, 7.105, -0.317], [-4.615, 9.77, -0.317], [0.0, 7.105, -0.317], [-3.077, 7.105, -0.317], [1.538, 4.441, -0.317], [-1.538, 4.441, -0.317], [-4.615, 7.993, 0.307], [-3.077, 5.329, 0.307], [-1.538, 7.993, 0.307], [-1.538, 2.664, 0.307], [0.0, 5.329, 0.307], [0.0, 0.0, 0.307], [1.538, 2.664, 0.307], [-4.615, 7.993, 2.2], [-3.077, 5.329, 2.2], [-1.538, 7.993, 2.2], [-1.538, 2.664, 2.2], [0.0, 5.329, 2.2], [0.0, 0.0, 2.2], [1.538, 2.664, 2.2], [0.0, 1.776, 2.831], [-6.153, 7.105, 2.831], [-4.615, 9.77, 2.831], [0.0, 7.105, 2.831], [-3.077, 7.105, 2.831], [1.538, 4.441, 2.831], [-1.538, 4.441, 2.831], [0.001, 1.764, 4.722], [-6.141, 7.112, 4.724], [-4.615, 9.773, 4.713], [-0.01, 7.106, 4.726], [-3.074, 7.099, 4.709], [1.535, 4.436, 4.719], [-1.545, 4.433, 4.72], [1.55, 0.899, 5.373], [-4.603, 6.223, 5.36], [-3.072, 8.88, 5.306], [-3.092, 3.549, 5.355], [-1.549, 6.202, 5.349], [3.069, 3.55, 5.353], [0.0, 3.535, 5.34], [-3.044, 8.892, 7.167], [-0.005, 3.524, 7.215], [-3.109, 3.546, 7.244], [-1.563, 6.198, 7.245], [3.078, 3.545, 7.25], [-4.595, 6.217, 7.262], [1.554, 0.91, 7.283], [0.004, 0.006, 7.806], [-1.516, 7.972, 7.792], [-1.559, 2.654, 7.828], [-0.042, 5.283, 7.827], [-4.572, 8.02, 7.884], [-3.086, 5.305, 7.93], [1.542, 2.7, 7.948], [-2.822, 10.335, 9.645], [-0.158, 4.936, 9.65], [-1.723, 2.853, 9.668], [-1.624, 8.29, 9.645], [-4.157, 8.273, 9.708], [-3.142, 5.183, 9.891], [1.542, 2.721, 9.915], [3.045, 4.038, 11.12], [-1.123, 5.833, 11.162], [-5.142, 7.612, 11.339], [1.227, 5.561, 11.399], [-2.878, 7.226, 11.482], [0.77, 1.074, 11.485], [-4.314, 9.784, 11.684], [-4.858, 5.309, 11.702], [-0.591, 3.484, 11.717], [-2.019, 9.493, 11.957], [-2.526, 5.02, 11.996], [1.63, 3.298, 11.994], [-7.379, 7.873, 13.248], [0.842, 4.334, 13.228], [-3.28, 6.064, 13.254], [3.16, 4.078, 13.36], [-0.953, 5.817, 13.368], [-5.056, 7.606, 13.428], [-2.434, 8.276, 13.775], [-2.931, 3.829, 13.789], [1.184, 2.075, 13.785], [-4.226, 9.801, 13.96], [-4.752, 5.348, 13.963], [-0.626, 3.579, 13.963], [-1.361, 4.639, 15.24], [2.746, 2.88, 15.241], [-5.469, 6.405, 15.25], [0.955, 4.392, 15.427], [-7.261, 7.947, 15.425], [-3.157, 6.15, 15.428], [-0.534, 6.825, 15.808], [-1.04, 2.397, 15.812], [-4.637, 8.611, 15.805], [-2.837, 3.902, 15.999], [1.266, 2.141, 15.998], [-2.332, 8.344, 15.99], [-3.568, 4.966, 17.268], [0.537, 3.204, 17.276], [-3.055, 9.415, 17.258], [-1.258, 4.713, 17.454], [2.845, 2.947, 17.449], [-5.364, 6.486, 17.441], [-2.736, 7.158, 17.826], [1.367, 5.386, 17.848], [0.853, 0.953, 17.832], [-0.43, 6.89, 18.017], [-0.94, 2.467, 18.028], [-4.533, 8.686, 18.003], [-1.159, 7.959, 19.278], [-1.67, 3.527, 19.311], [2.436, 1.759, 19.282], [-3.469, 5.029, 19.475], [0.637, 3.277, 19.5], [-2.951, 9.486, 19.453], [-4.945, 7.489, 19.825], [-0.839, 5.702, 19.867], [3.263, 3.946, 19.872], [-2.636, 7.228, 20.012], [1.47, 5.447, 20.073], [0.958, 1.028, 20.024]]}}, {"contact_face": "(001)", "contact_strains_percent": [1.7, -7.0], "area_angstrom2": 57.4, "formula": "C52B48Si56V50", "electron_barrier_eV": 1.07, "hole_barrier_eV": 1.84, "interface_energy_J_per_m2": 3.3, "rough_electron_barrier_at_the_opposite_face_eV": 0.93, "k_mesh": [4, 4, 1], "largest_force_eV_per_angstrom": 0.108, "relaxation_settled": true, "thickest_mixed_layer_angstrom": 0.0, "contact_atoms": 98, "contact_atoms_over_3.6_angstrom_from_the_semiconductors": 61, "structure_from_the_learned_potential": {"lattice_angstrom": [[6.153, 5.329, 0.0], [-7.692, 2.664, 0.0], [-5.256, 0.135, 35.185]], "species": ["V", "B", "B", "V", "B", "V", "V", "V", "B", "B", "V", "V", "V", "B", "B", "V", "B", "B", "B", "V", "B", "B", "V", "B", "B", "V", "B", "V", "V", "V", "C", "C", "C", "Si", "Si", "Si", "Si", "Si", "Si", "Si", "C", "C", "C", "C", "C", "C", "C", "Si", "Si", "Si", "Si", "Si", "Si", "Si", "C", "C", "C", "C", "C", "C", "C", "Si", "Si", "Si", "Si", "Si", "Si", "Si", "C", "C", "C", "C", "C", "C", "C", "Si", "Si", "Si", "Si", "Si", "Si", "Si", "C", "C", "C", "C", "C", "C", "C", "Si", "Si", "Si", "Si", "Si", "Si", "Si", "C", "C", "C", "C", "C", "C", "C", "Si", "Si", "Si", "Si", "Si", "Si", "Si", "C", "C", "C", "C", "C", "C", "C", "Si", "Si", "Si", "Si", "Si", "Si", "Si", "C", "C", "C", "C", "C", "C", "C", "Si", "Si", "Si", "Si", "Si", "Si", "Si", "B", "V", "V", "V", "V", "V", "B", "B", "B", "V", "V", "B", "B", "V", "B", "V", "B", "V", "B", "B", "B", "V", "B", "B", "V", "V", "V", "V", "V", "V", "V", "V", "V", "B", "B", "B", "B", "B", "B", "B", "B", "B", "B", "V", "V", "V", "V", "V", "V", "V", "V", "V", "V", "B", "B", "B", "B", "B", "B", "B", "B", "B", "B", "V", "V", "V", "V", "V"], "cartesian_positions_angstrom": [[1.5, 4.736, -13.263], [3.57, 5.505, -13.273], [2.656, 2.822, -13.273], [0.577, 2.056, -13.261], [-1.662, 2.836, -13.265], [-1.879, 7.391, -13.237], [-3.729, 2.07, -13.242], [-2.799, 4.727, -13.241], [-0.72, 5.517, -13.238], [-5.951, 2.832, -13.22], [3.809, 3.926, -11.806], [-1.421, 1.257, -11.808], [-0.506, 3.924, -11.812], [1.71, 3.166, -11.798], [2.633, 5.842, -11.747], [-4.8, 3.932, -11.708], [-6.897, 3.164, -11.696], [-2.592, 3.162, -11.708], [-1.666, 5.817, -11.698], [0.405, 6.61, -11.666], [2.633, 2.875, -10.357], [3.577, 5.485, -10.27], [1.476, 4.744, -10.292], [-5.994, 2.915, -10.17], [-1.616, 2.796, -10.227], [0.569, 2.111, -10.281], [-0.718, 5.454, -10.201], [-3.726, 2.076, -10.166], [-1.916, 7.391, -10.176], [-2.796, 4.745, -10.15], [3.531, 3.977, -9.662], [-0.548, 3.926, -9.668], [-1.594, 1.273, -9.654], [-6.156, 3.491, -8.036], [3.147, 3.632, -7.86], [1.564, 6.158, -7.92], [-1.519, 6.193, -7.884], [-0.07, 3.622, -7.846], [-3.09, 3.522, -7.873], [-1.551, 0.97, -7.805], [1.537, 2.68, -7.413], [-0.015, 0.002, -7.311], [-4.634, 2.639, -7.3], [-3.071, 5.313, -7.253], [0.008, 5.359, -7.205], [3.103, 5.362, -7.179], [-1.548, 2.702, -7.165], [-4.623, 2.66, -5.37], [-3.072, 5.318, -5.343], [-1.54, 2.676, -5.306], [0.008, 5.341, -5.325], [-0.0, -0.004, -5.369], [1.538, 2.659, -5.405], [3.079, 5.339, -5.319], [-6.158, 3.555, -4.758], [3.071, 3.544, -4.743], [-3.09, 3.55, -4.716], [-1.542, 6.219, -4.723], [-1.527, 0.887, -4.712], [0.016, 3.554, -4.727], [1.54, 6.227, -4.708], [-6.153, 3.553, -2.831], [3.077, 3.553, -2.831], [-3.077, 3.553, -2.831], [-1.538, 6.217, -2.831], [-1.538, 0.888, -2.831], [0.0, 3.553, -2.831], [1.538, 6.217, -2.831], [0.0, 1.776, -2.204], [1.538, 4.441, -2.204], [-4.615, 4.441, -2.204], [4.615, 4.441, -2.204], [-3.077, 1.776, -2.204], [-1.538, 4.441, -2.204], [0.0, 7.105, -2.204], [0.0, 1.776, -0.317], [1.538, 4.441, -0.317], [-4.615, 4.441, -0.317], [4.615, 4.441, -0.317], [-3.077, 1.776, -0.317], [-1.538, 4.441, -0.317], [0.0, 7.105, -0.317], [-4.615, 2.664, 0.307], [-3.077, 5.329, 0.307], [-1.538, 2.664, 0.307], [0.0, 5.329, 0.307], [0.0, 0.0, 0.307], [1.538, 2.664, 0.307], [3.077, 5.329, 0.307], [-4.615, 2.664, 2.2], [-3.077, 5.329, 2.2], [-1.538, 2.664, 2.2], [0.0, 5.329, 2.2], [0.0, 0.0, 2.2], [1.538, 2.664, 2.2], [3.077, 5.329, 2.2], [0.0, 1.776, 2.831], [1.538, 4.441, 2.831], [-4.615, 4.441, 2.831], [4.615, 4.441, 2.831], [-3.077, 1.776, 2.831], [-1.538, 4.441, 2.831], [0.0, 7.105, 2.831], [0.008, 1.773, 4.703], [1.55, 4.442, 4.7], [-4.616, 4.434, 4.715], [4.627, 4.433, 4.722], [-3.079, 1.782, 4.715], [-1.552, 4.449, 4.733], [-0.018, 7.093, 4.73], [-6.15, 3.538, 5.353], [3.094, 3.547, 5.333], [-3.094, 3.554, 5.377], [-1.551, 6.211, 5.442], [-1.53, 0.887, 5.321], [0.006, 3.561, 5.29], [1.53, 6.218, 5.328], [0.012, 3.568, 7.14], [-1.528, 0.908, 7.185], [1.518, 6.21, 7.197], [3.105, 3.545, 7.212], [-6.124, 3.536, 7.243], [-3.107, 3.543, 7.286], [-1.552, 6.198, 7.415], [1.557, 2.683, 7.741], [-1.523, 2.692, 7.748], [3.083, 5.339, 7.75], [0.031, 5.286, 7.897], [-0.002, 0.046, 7.916], [-4.622, 2.609, 7.938], [-3.135, 5.29, 8.017], [-1.194, 2.727, 9.567], [2.907, 5.476, 9.571], [1.394, 2.799, 9.574], [0.062, 0.72, 9.69], [0.31, 5.037, 9.819], [-4.667, 2.183, 9.917], [-3.529, 5.042, 10.006], [-3.55, 3.3, 11.316], [-2.332, 1.429, 11.353], [-5.734, 4.004, 11.378], [2.766, 3.994, 11.395], [-1.554, 4.199, 11.407], [-0.588, 6.778, 11.419], [-2.665, 6.073, 11.474], [-0.19, 0.614, 11.606], [-2.609, 2.977, 12.859], [0.555, 4.865, 12.865], [-4.685, 2.182, 12.873], [2.657, 5.624, 12.88], [-1.712, 5.672, 12.923], [-3.781, 4.857, 12.928], [1.71, 2.938, 12.929], [-0.388, 2.231, 12.936], [-6.904, 2.977, 12.954], [4.813, 4.874, 12.97], [1.684, 5.953, 14.373], [-3.552, 3.283, 14.389], [0.768, 3.31, 14.398], [-1.461, 4.071, 14.396], [-2.625, 5.96, 14.428], [-0.158, 0.647, 14.434], [-2.384, 1.409, 14.401], [-0.532, 6.729, 14.418], [2.844, 4.068, 14.419], [-5.761, 4.064, 14.428], [-3.76, 4.858, 15.918], [4.855, 4.866, 15.929], [0.552, 4.867, 15.911], [-0.372, 2.208, 15.922], [-4.681, 2.194, 15.91], [1.706, 2.973, 15.921], [2.629, 5.637, 15.909], [-1.678, 5.634, 15.919], [-2.601, 2.97, 15.907], [-6.909, 2.972, 15.927], [0.766, 3.302, 17.423], [1.688, 5.961, 17.418], [-2.621, 5.96, 17.421], [-3.544, 3.294, 17.416], [-0.158, 0.636, 17.424], [-1.462, 4.068, 17.418], [-0.538, 6.733, 17.422], [2.847, 4.07, 17.421], [-5.768, 4.07, 17.425], [-2.385, 1.404, 17.418], [-3.757, 4.864, 18.923], [4.858, 4.866, 18.924], [0.55, 4.865, 18.927], [-0.371, 2.202, 18.927], [-4.68, 2.197, 18.924], [1.71, 2.975, 18.929], [2.632, 5.633, 18.927], [-1.677, 5.635, 18.921], [-2.599, 2.967, 18.92], [-6.906, 2.972, 18.925], [0.766, 3.301, 20.436], [1.69, 5.956, 20.437], [-2.621, 5.968, 20.422], [-3.544, 3.296, 20.419], [-0.162, 0.634, 20.428], [-1.461, 4.068, 20.422], [-0.536, 6.733, 20.422], [2.85, 4.071, 20.44], [-5.769, 4.072, 20.428], [-2.383, 1.399, 20.43]]}, "structure_relaxed_in_r2scan": {"lattice_angstrom": [[6.153, 5.329, 0.0], [-7.692, 2.664, 0.0], [-5.222, 0.192, 35.226]], "species": ["V", "B", "B", "V", "B", "V", "V", "V", "B", "B", "V", "V", "V", "B", "B", "V", "B", "B", "B", "V", "B", "B", "V", "B", "B", "V", "B", "V", "V", "V", "C", "C", "C", "Si", "Si", "Si", "Si", "Si", "Si", "Si", "C", "C", "C", "C", "C", "C", "C", "Si", "Si", "Si", "Si", "Si", "Si", "Si", "C", "C", "C", "C", "C", "C", "C", "Si", "Si", "Si", "Si", "Si", "Si", "Si", "C", "C", "C", "C", "C", "C", "C", "Si", "Si", "Si", "Si", "Si", "Si", "Si", "C", "C", "C", "C", "C", "C", "C", "Si", "Si", "Si", "Si", "Si", "Si", "Si", "C", "C", "C", "C", "C", "C", "C", "Si", "Si", "Si", "Si", "Si", "Si", "Si", "C", "C", "C", "C", "C", "C", "C", "Si", "Si", "Si", "Si", "Si", "Si", "Si", "C", "C", "C", "C", "C", "C", "C", "Si", "Si", "Si", "Si", "Si", "Si", "Si", "B", "V", "V", "V", "V", "V", "B", "B", "B", "V", "V", "B", "B", "V", "B", "V", "B", "V", "B", "B", "B", "V", "B", "B", "V", "V", "V", "V", "V", "V", "V", "V", "V", "B", "B", "B", "B", "B", "B", "B", "B", "B", "B", "V", "V", "V", "V", "V", "V", "V", "V", "V", "V", "B", "B", "B", "B", "B", "B", "B", "B", "B", "B", "V", "V", "V", "V", "V"], "cartesian_positions_angstrom": [[1.472, 4.682, -13.296], [3.55, 5.443, -13.314], [2.627, 2.768, -13.32], [0.548, 2.002, -13.286], [-1.683, 2.78, -13.311], [-1.911, 7.335, -13.268], [-3.75, 2.013, -13.271], [-2.829, 4.668, -13.282], [-0.743, 5.459, -13.29], [-5.984, 2.771, -13.254], [3.786, 3.872, -11.85], [-1.444, 1.208, -11.844], [-0.518, 3.858, -11.852], [1.702, 3.099, -11.837], [2.621, 5.772, -11.782], [-4.827, 3.866, -11.766], [-6.909, 3.092, -11.712], [-2.599, 3.102, -11.764], [-1.667, 5.742, -11.774], [0.386, 6.54, -11.694], [2.634, 2.776, -10.382], [3.574, 5.416, -10.296], [1.478, 4.669, -10.322], [-5.993, 2.881, -10.148], [-1.625, 2.741, -10.254], [0.527, 2.061, -10.361], [-0.731, 5.398, -10.262], [-3.708, 2.011, -10.222], [-1.987, 7.253, -10.279], [-2.803, 4.669, -10.226], [3.516, 3.89, -9.693], [-0.578, 3.896, -9.701], [-1.62, 1.222, -9.674], [-6.146, 3.487, -8.015], [3.157, 3.626, -7.856], [1.581, 6.191, -7.934], [-1.538, 6.261, -7.913], [-0.074, 3.633, -7.861], [-3.093, 3.562, -7.89], [-1.529, 0.966, -7.802], [1.541, 2.69, -7.41], [0.004, 0.045, -7.242], [-4.623, 2.66, -7.271], [-3.059, 5.343, -7.224], [0.003, 5.383, -7.245], [3.112, 5.365, -7.19], [-1.549, 2.712, -7.183], [-4.615, 2.667, -5.36], [-3.066, 5.331, -5.339], [-1.54, 2.684, -5.322], [0.006, 5.354, -5.352], [0.005, 0.014, -5.347], [1.538, 2.666, -5.402], [3.084, 5.344, -5.328], [-6.148, 3.566, -4.736], [3.073, 3.553, -4.734], [-3.081, 3.559, -4.71], [-1.534, 6.229, -4.714], [-1.531, 0.9, -4.704], [0.013, 3.565, -4.734], [1.542, 6.228, -4.713], [-6.153, 3.553, -2.831], [3.077, 3.553, -2.831], [-3.077, 3.553, -2.831], [-1.538, 6.217, -2.831], [-1.538, 0.888, -2.831], [0.0, 3.553, -2.831], [1.538, 6.217, -2.831], [0.0, 1.776, -2.204], [1.538, 4.441, -2.204], [-4.615, 4.441, -2.204], [4.615, 4.441, -2.204], [-3.077, 1.776, -2.204], [-1.538, 4.441, -2.204], [0.0, 7.105, -2.204], [0.0, 1.776, -0.317], [1.538, 4.441, -0.317], [-4.615, 4.441, -0.317], [4.615, 4.441, -0.317], [-3.077, 1.776, -0.317], [-1.538, 4.441, -0.317], [0.0, 7.105, -0.317], [-4.615, 2.664, 0.307], [-3.077, 5.329, 0.307], [-1.538, 2.664, 0.307], [0.0, 5.329, 0.307], [0.0, 0.0, 0.307], [1.538, 2.664, 0.307], [3.077, 5.329, 0.307], [-4.615, 2.664, 2.2], [-3.077, 5.329, 2.2], [-1.538, 2.664, 2.2], [0.0, 5.329, 2.2], [0.0, 0.0, 2.2], [1.538, 2.664, 2.2], [3.077, 5.329, 2.2], [0.0, 1.776, 2.831], [1.538, 4.441, 2.831], [-4.615, 4.441, 2.831], [4.615, 4.441, 2.831], [-3.077, 1.776, 2.831], [-1.538, 4.441, 2.831], [0.0, 7.105, 2.831], [0.004, 1.773, 4.709], [1.546, 4.442, 4.703], [-4.619, 4.436, 4.718], [4.622, 4.434, 4.725], [-3.082, 1.781, 4.719], [-1.555, 4.45, 4.735], [-0.017, 7.097, 4.734], [-6.154, 3.542, 5.357], [3.088, 3.548, 5.332], [-3.098, 3.554, 5.367], [-1.553, 6.215, 5.434], [-1.533, 0.886, 5.324], [0.001, 3.56, 5.289], [1.529, 6.216, 5.324], [0.006, 3.568, 7.14], [-1.536, 0.908, 7.196], [1.521, 6.211, 7.196], [3.094, 3.548, 7.216], [-6.125, 3.543, 7.254], [-3.111, 3.544, 7.277], [-1.557, 6.198, 7.406], [1.548, 2.69, 7.756], [-1.53, 2.694, 7.746], [3.079, 5.34, 7.764], [0.028, 5.289, 7.88], [-0.004, 0.048, 7.938], [-4.624, 2.607, 7.936], [-3.141, 5.29, 8.002], [-1.237, 2.75, 9.57], [2.941, 5.444, 9.597], [1.388, 2.818, 9.605], [0.062, 0.79, 9.688], [0.255, 5.077, 9.802], [-4.696, 2.18, 9.897], [-3.505, 5.076, 9.969], [-3.565, 3.302, 11.32], [-2.319, 1.428, 11.353], [-5.726, 3.973, 11.369], [2.806, 3.954, 11.416], [-1.554, 4.222, 11.384], [-0.596, 6.773, 11.409], [-2.686, 6.073, 11.48], [-0.195, 0.63, 11.597], [-2.599, 2.982, 12.844], [0.556, 4.899, 12.882], [-4.676, 2.186, 12.889], [2.662, 5.623, 12.867], [-1.71, 5.669, 12.918], [-3.773, 4.862, 12.928], [1.713, 2.931, 12.933], [-0.368, 2.243, 12.922], [-6.903, 2.974, 12.945], [4.824, 4.876, 12.974], [1.709, 5.953, 14.379], [-3.53, 3.288, 14.387], [0.783, 3.31, 14.398], [-1.448, 4.069, 14.387], [-2.611, 5.958, 14.424], [-0.143, 0.65, 14.43], [-2.372, 1.406, 14.394], [-0.526, 6.723, 14.406], [2.855, 4.059, 14.418], [-5.75, 4.055, 14.425], [-3.75, 4.863, 15.914], [4.864, 4.868, 15.922], [0.563, 4.871, 15.907], [-0.362, 2.212, 15.915], [-4.669, 2.198, 15.902], [1.714, 2.968, 15.921], [2.641, 5.637, 15.906], [-1.67, 5.631, 15.914], [-2.591, 2.971, 15.901], [-6.903, 2.969, 15.921], [0.778, 3.302, 17.423], [1.702, 5.961, 17.416], [-2.607, 5.96, 17.416], [-3.53, 3.294, 17.411], [-0.145, 0.636, 17.419], [-1.448, 4.062, 17.415], [-0.526, 6.726, 17.418], [2.861, 4.065, 17.42], [-5.754, 4.063, 17.424], [-2.372, 1.398, 17.417], [-3.754, 4.868, 18.923], [4.863, 4.868, 18.923], [0.558, 4.872, 18.926], [-0.368, 2.206, 18.923], [-4.674, 2.2, 18.924], [1.717, 2.973, 18.927], [2.638, 5.632, 18.927], [-1.672, 5.632, 18.92], [-2.594, 2.966, 18.919], [-6.901, 2.97, 18.922], [0.778, 3.299, 20.433], [1.702, 5.953, 20.44], [-2.607, 5.966, 20.422], [-3.532, 3.295, 20.418], [-0.147, 0.631, 20.424], [-1.449, 4.062, 20.423], [-0.522, 6.726, 20.424], [2.863, 4.069, 20.44], [-5.753, 4.066, 20.426], [-2.375, 1.393, 20.434]]}}], "notes_on_the_results": {"notes": ["the search could add or remove atoms at the chemical potentials given, as if from a reservoir, and the interface energy includes what that gained; had the two crystals been their only source, with pure elements left over, the same cells would give 3.69 J/m², or less if those elements reacted in turn"]}, "run_times": ["structure search with the learned potential PET-MAD, 3 runs (202 to 233 atoms): 681 to 891 s each on 16 vCPUs (AMD EPYC).", "r²SCAN relaxation in our DFT code, 2 runs (202 to 206 atoms): 204 to 777 s each on 16 vCPUs (Intel Xeon).", "r²SCAN single point in our DFT code (202 atoms): 2,166 s on 16 vCPUs (Intel Xeon).", "r²SCAN single point in our DFT code (206 atoms): 388 s on 16 vCPUs (Intel Xeon)."]}